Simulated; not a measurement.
{"formula": "MgPdPt2O6", "space_group": "Cmmm", "property": "point defect", "of": {"defect": "interstitial H"}, "method": {"name": "HSE06 supercell at one k-point, with the atoms held where r²SCAN left them after a search in PBEsol, and corrected for its size", "program": "VASP 6.6.1, with our DFT code for the band gap and the permittivities, and pydefect 0.10.1 for the correction"}, "notes": ["Charges from +1 to −1 were calculated, in a supercell of 80 atoms whose images lie 9.5 Å apart. There, at one mean-value k-point, away from Γ, VASP relaxed 13 defect structures with PBEsol, and then, with r²SCAN, the best at each charge that the defect held. A relaxation stops, often at its first step in the second functional, once it is predicted to gain under 4 meV more in the first or 8 meV in the second, and that gain is counted. One that runs out of steps may have up to 50 meV left. The size correction (after Kumagai and Oba) uses a static permittivity of 11.5 to 13.6 by axis.", "VASP then ran HSE06 on three of the defect's structures and on the perfect cell, with the atoms held. Those are the states that were stable in r²SCAN or might become so, and the hybrid hasn't tested any other charge. The valence-band top is the perfect cell's highest level, moved by r²SCAN's step from its k-point to the true top, and the gap of 2.2 eV is HSE06's by our DFT code. These values leave out spin–orbit coupling, which hardly changes the ground state's gap.", "Only its likeliest places were calculated, so a lower one may have been missed. Only the nearest neighbours are listed, so longer bonds may be left out."], "caution": "The crystal's structure or ground state is in some doubt; see the notes after the results.", "values": {"host_band_gap_eV": 2.17, "stable_charges": [1, 0], "further_charges_may_be_stable": true, "transition_levels": [{"charges": "+1/0", "above_valence_band_eV": 1.93, "below_conduction_band_eV": 0.24}]}, "structure": {"cell": {"a": 7.079, "b": 9.92, "c": 3.17}, "sites": [["Mg", "2a", 0, 0, 0], ["Pd", "2b", 0.5, 0, 0], ["Pt", "4f", 0.25, 0.25, 0.5], ["O", "4j", 0, 0.1482, 0.5], ["O", "8p", 0.2125, 0.3723, 0]], "relaxed_in": "r²SCAN", "starting_structure": "a calculated one from the Open Quantum Materials Database"}, "ground_state": {"method": "r²SCAN", "program": "our DFT code", "energy_above_hull_meV_per_atom": 0, "magnetic_order": "none"}, "notes_on_the_results": {"notes": ["As the Fermi level rises through the gap, the defect's charge goes from +1 to 0. (+1/0) lies 1.93 eV above the valence-band top and 0.24 eV below the conduction-band bottom. No negative state was found to be stable in the gap (but no starting structure put a second electron into the first one's distortion).", "Counting from the valence-band top, the study from r²SCAN's energies, in the same gap, has (+1/0) at 1.98 eV. That study's energy at a charge of 0 isn't plain r²SCAN's, whose self-interaction tends to spread a carrier. The trapped electron's energy is taken from its orbital, as calculated in the same structure without that carrier. Not all of that study's levels are settled.", "At a charge of +1, it has 1 O at 1.02 Å. At a charge of 0, with one unpaired electron and 55% of the atoms' spin on one Pt, it has 1 O at 1.02 Å.", "The remaining notes are on the crystal's structure and ground state.", "In our tests on compounds of Rh, Ir, Pd, Pt or Au with oxygen or a halogen, so narrow a gap in r²SCAN was typically 45 to 65% narrower than HSE06's, which may itself be too wide."], "on_the_method": {"known_error": "This sort of defect wasn't checked systematically, but donors' levels deeper than 0.1 eV were 0.3 eV from measured ones on average, and anion vacancies' 0.5 eV."}}, "run_times": {"this_property": ["Our DFT code, r²SCAN single point (10 atoms, 105 k-points): 7 s on 4 vCPUs (AMD EPYC).", "Our DFT code, HSE06 single point with band energies (10 atoms, 150 k-points, bands at 5 k-points): 94 s on 16 vCPUs (AMD EPYC).", "Our DFT code, r²SCAN single point with band energies (10 atoms, 150 k-points, bands at 4 k-points): 8 s on 4 vCPUs (AMD EPYC).", "Our DFT code, r²SCAN DFPT Γ-point phonons, permittivity and Born charges with their ground state (10 atoms, 240 k-points, further k-points of its own for the field's response): 43 s on 16 vCPUs (AMD EPYC).", "pydefect, finite-size charge corrections, 20 runs: 2 to 4 s each on 4 vCPUs, summing to 46 s.", "Its runs, timed or not, include those on the perfect crystal, and the semilocal search for the defect's structures."]}}